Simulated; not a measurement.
{"formula": "VP5O15", "space_group": "P2_1/m", "property": "altermagnetism and spin splitting", "method": {"name": "r²SCAN+rVV10", "program": "dft", "known_error": "Its classing of a given order agreed with a second analysis for all 137 antiferromagnets in our tests, so it is as sure as the calculated order and structure."}, "notes": ["These values belong to the calculated collinear order, which may well not be the real one, and another order would have others.", "The remaining notes are on the crystal's structure and ground state.", "Without a U, r²SCAN+rVV10 can turn an insulating oxide or halide with moments into a metal.", "r²SCAN+rVV10 can give a metal moments that are too large, or that the real one lacks, and can choose the wrong order."], "caution": "The crystal's structure or ground state is in some doubt; see the notes after the results.", "values": {"is_altermagnet": false, "largest_spin_moment_within_a_sphere_μB": 0.72}, "structure": {"cell": {"a": 5.061, "b": 13.468, "c": 8.599, "beta": 102.86}, "sites": [["V", "2a", 0, 0, 0], ["P", "2e", 0.0351, 0.25, 0.4838], ["P", "4f", 0.1606, 0.0739, 0.679], ["P", "4f", 0.5017, 0.1408, 0.9842], ["O", "2e", 0.322, 0.25, 0.4652], ["O", "2e", 0.4434, 0.25, 0.0346], ["O", "2e", 0.8437, 0.25, 0.3241], ["O", "4f", 0.0087, 0.5314, 0.2072], ["O", "4f", 0.0271, 0.6607, 0.408], ["O", "4f", 0.1987, 0.6229, 0.9784], ["O", "4f", 0.2814, 0.0065, 0.584], ["O", "4f", 0.3379, 0.0722, 0.0638], ["O", "4f", 0.3912, 0.1399, 0.7987]], "relaxed_in": "r²SCAN+rVV10", "starting_structure": "a calculated one from the Alexandria database"}, "ground_state": {"method": "r²SCAN+rVV10", "program": "dft", "energy_above_hull_meV_per_atom": 106, "magnetic_order": "antiferromagnetic", "kind_of_order_is_decided_in_this_method": false}, "notes_on_the_results": {"notes": ["In the calculated order, spins are parallel out to 8.42 Å, and opposed in all of the V–V pairs at 8.60 Å and in all at 8.95 Å. The real crystal's pattern can be another.", "It isn't an altermagnet, since a translation takes one spin's atoms to the other's, which makes the two spins' bands the same at every k-point. None of the orders that were searched is one.", "The remaining notes are on the crystal's structure and ground state.", "The magnetic order is undecided, since the lowest states are too close to rank with confidence.", "The ground state's Fermi level lies about 0.3 eV above a gap of about 0.4 eV, with 4 electrons between them for every 84 atoms, and less than 0.1 eV below a gap of about 0.8 eV, with 4 holes between them for every 84 atoms."]}}